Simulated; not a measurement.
{"material": "amorphous SiO₂/largely crystalline HfO₂ with an oxide layer of 50% Nb and 50% Tm", "family": "dipole layers between amorphous silica and largely crystalline hafnia", "design": {"dopant": "Tm", "codopant": "Nb", "share": 50}, "added_cations_1e14_per_cm2": {"Nb": 3.63, "Tm": 3.63}, "method": "Learned potentials made this structure. NEP89 quenched the two films, and PET-MAD relaxed them, and then, with every mass set to 25 u, melted the middle of the stack at 5000 K, held it at 3200 K for 4.5 ps, cooled it to 1400 K in 9 ps and then to 100 K, and relaxed it. r²SCAN in our DFT code at 500 eV (PAW, Γ point, dipole correction) then relaxed it for up to 12 steps, towards 0.12 eV/Å. Atoms tagged 0 stayed where the potentials put them, and those tagged 2 moved as one body. The undoped stacks' and crystalline oxides' values were calculated beforehand in our DFT code, with the same PAW files. A threshold shift is the vacuum step of a blank, which is the same stack with a layer of HfO₂, less this stack's. The learned potential is poor for open 4f shells, so it melted Lu in place of Tm, and only the DFT relaxation tells the two apart. There Tm is trivalent, with its 4f electrons held in the core, so their levels are left out of the gap.", "check_against_measurements": "This method missed its check: for six elements, differences between mean shifts were 0.32 V off, where 0.25 was allowed and predicting no change gives 0.44. That supports a large change's direction, and not its size. The other quantities are unchecked. No measured shift was compared for Nb. No measured shift was compared for Tm.", "limits": "There is no silicon channel, gate metal or fixed charge, and the layer was put at the interface by hand. The potentials have no explicit long-range electrostatics. PET-MAD's energies favour large dipoles more than r²SCAN's do, so it probably exaggerates differences between layers. The slab's free faces can set its gap. The melt's height is fixed by an assumed volume for each oxide, which the added thickness mostly repeats.", "note": "This is one small glass. Its step scatters from glass to glass by 0.6 to 1.2 V, depending on the layer, so only the mean of many is a prediction. A state's shares are as our DFT code divides it among the atoms, and another division would give other shares.", "caution": "Some of these results are doubtful; see the notes after them.", "zero_of_the_shifts": "The blank only adds HfO₂ to HfO₂, which should shift nothing, yet its vacuum step lies 0.26 ± 0.05 V from that of the stack with no layer, for an unknown cause. So the zero of these shifts is unsure by about that much, and those from the blank were mostly more negative than the measured ones. This layer's mean shift is negative from the blank and positive from the stack with no layer, so the calculation doesn't show which way it moves a threshold.", "threshold_shift_of_all_cells_V": {"mean": -0.153, "standard_error": 0.073, "cells": 128, "mean_from_the_stack_with_no_layer": 0.112}, "r2SCAN": {"vacuum_step_hafnia_less_silica_eV": -1.297, "slab_gap_eV": 3.483, "highest_filled_state_shares": {"O": 0.95, "Si": 0.0, "Hf": 0.04, "Tm": 0.0, "Nb": 0.0}, "lowest_empty_state_shares": {"O": 0.29, "Si": 0.0, "Hf": 0.05, "Tm": 0.01, "Nb": 0.66}, "threshold_shift_V": -0.706, "largest_force_left_eV_per_angstrom": 0.084, "dopants": {"Nb": {"effective_coordination_number": 5.47, "oxygen_bond_angstrom": 1.968, "share_of_its_oxygens_on_Si": 0.32, "share_of_its_oxygens_on_Hf": 0.55}, "Tm": {"effective_coordination_number": 5.27, "oxygen_bond_angstrom": 2.193, "share_of_its_oxygens_on_Si": 0.26, "share_of_its_oxygens_on_Hf": 0.68}}, "Si_O_Si_bridges": 40, "oxygens_on_one_Si": 16, "O_O_bonds": 0}, "structure_from_the_learned_potentials": {"cell_angstrom": [10.5, 10.5, 30.0], "elements": "O O Si O Si Si Si O O O O Si O O O O O O O Si O Si O Si O Si Si O O Si O Si O O O O O Si O O Si O Si Si O O Si O O O O Si Si O O O Si O Si O O O O O O O O Si O Si Si O Hf O O Hf O Hf O O Hf O Hf O O O O O Hf Hf O O Hf O O O O Hf O O Hf O O O O O O O Hf Hf O O O O Hf O Hf O Hf Hf O O Hf Hf Hf O O Hf O O Hf O Hf O O O O Hf O Hf O O O O O Tm Tm Nb O O O O O Nb Tm O O O O O O O Nb O O Tm O Nb", "tags": "011100011011011010010101011011011011110001000101111110110001100010011101221111111222212112211211212112111122122121222221122211212222211122112121111111111111111111111111", "positions_angstrom": [[1.367, 3.552, 9.166], [1.354, 5.625, 11.096], [6.934, 4.799, 9.679], [5.198, 7.318, 13.08], [2.68, 0.043, 7.371], [1.785, 3.06, 7.67], [7.221, 2.867, 6.055], [7.687, 3.562, 10.445], [8.949, 9.824, 11.13], [1.906, 1.447, 7.603], [6.455, 9.052, 11.56], [4.995, 8.603, 12.126], [5.672, 4.278, 8.758], [0.626, 9.174, 14.42], [6.268, 8.118, 16.252], [3.459, 10.0, 8.717], [4.426, 4.849, 12.887], [0.466, 3.497, 6.745], [2.461, 7.602, 8.696], [0.926, 1.673, 12.465], [6.526, 1.433, 5.654], [0.882, 7.668, 18.163], [8.234, 2.994, 7.407], [7.421, 10.026, 10.699], [9.153, 5.465, 6.677], [4.771, 6.011, 13.953], [8.728, 0.493, 16.162], [6.089, 9.77, 6.888], [7.028, 1.041, 10.96], [6.908, 2.542, 11.459], [8.081, 5.749, 8.995], [10.479, 9.381, 10.991], [1.522, 2.9, 11.582], [5.876, 3.805, 6.268], [0.854, 0.075, 11.759], [0.053, 7.883, 11.611], [5.982, 5.481, 10.844], [1.883, 4.147, 10.601], [10.291, 7.312, 7.99], [7.688, 7.738, 7.465], [4.943, 3.433, 7.578], [9.165, 9.444, 16.093], [8.811, 6.591, 7.798], [9.366, 3.856, 6.525], [3.839, 0.305, 6.223], [3.995, 8.469, 10.844], [5.399, 0.698, 6.62], [3.475, 4.406, 10.464], [0.661, 6.018, 13.495], [8.69, 4.884, 13.507], [2.307, 7.07, 18.703], [1.186, 6.854, 12.207], [9.87, 5.636, 14.357], [5.242, 8.067, 8.678], [5.349, 2.942, 11.409], [1.345, 4.872, 17.42], [3.756, 8.474, 9.249], [8.5, 3.417, 5.135], [6.584, 8.789, 8.055], [6.153, 5.679, 14.822], [10.008, 2.206, 13.013], [1.533, 9.385, 7.074], [3.312, 3.668, 7.368], [7.314, 9.8, 9.104], [2.026, 1.22, 13.54], [0.505, 9.265, 9.467], [5.182, 1.82, 7.81], [10.234, 8.383, 15.469], [9.94, 4.095, 19.216], [4.796, 4.462, 11.38], [1.046, 8.33, 8.253], [2.328, 7.886, 12.702], [8.413, 9.675, 23.33], [4.915, 0.61, 24.858], [10.255, 6.671, 18.914], [2.35, 9.764, 13.649], [0.401, 8.992, 18.987], [1.315, 5.195, 19.416], [8.449, 9.374, 21.122], [4.952, 9.421, 21.211], [8.214, 0.282, 19.6], [10.16, 5.543, 23.049], [1.408, 4.424, 23.334], [3.163, 0.287, 23.046], [3.161, 5.534, 23.04], [6.535, 1.528, 19.102], [10.163, 0.292, 23.038], [4.971, 5.618, 17.31], [10.321, 2.579, 20.689], [6.662, 7.01, 24.431], [1.41, 0.609, 24.859], [8.493, 6.904, 20.817], [4.915, 0.159, 19.56], [1.408, 3.051, 24.809], [0.764, 7.824, 16.597], [2.168, 2.64, 16.173], [4.907, 3.052, 24.813], [8.342, 5.446, 19.352], [3.16, 3.008, 22.852], [1.623, 0.316, 17.484], [6.647, 2.918, 20.754], [8.409, 5.863, 24.865], [8.332, 1.765, 20.915], [8.142, 5.679, 17.24], [6.75, 4.042, 19.025], [1.383, 9.379, 21.229], [10.161, 8.266, 22.852], [6.661, 8.264, 22.848], [6.631, 8.016, 20.69], [10.162, 7.013, 24.437], [4.912, 5.861, 24.854], [1.737, 1.464, 21.076], [10.163, 3.016, 22.851], [8.22, 4.293, 21.173], [3.162, 7.008, 24.427], [3.162, 8.26, 22.844], [10.163, 1.759, 24.432], [6.663, 0.291, 23.041], [6.662, 1.757, 24.436], [3.229, 2.835, 20.7], [10.177, 0.58, 19.974], [8.413, 0.609, 24.858], [1.412, 9.674, 23.33], [3.162, 1.757, 24.437], [10.218, 8.005, 20.802], [4.947, 4.139, 21.2], [8.411, 8.304, 24.804], [3.013, 8.045, 20.745], [4.911, 8.302, 24.802], [8.414, 3.051, 24.806], [4.911, 4.42, 23.334], [6.662, 5.539, 23.042], [8.412, 4.426, 23.336], [5.062, 0.379, 17.256], [1.359, 6.762, 20.984], [1.375, 4.026, 21.152], [1.414, 8.303, 24.803], [4.913, 9.674, 23.33], [4.893, 1.629, 20.965], [6.43, 2.115, 17.092], [1.414, 5.862, 24.86], [7.582, 3.182, 15.818], [6.657, 3.012, 22.855], [4.73, 6.995, 20.733], [7.145, 0.609, 15.658], [5.457, 9.785, 15.363], [5.023, 5.398, 19.416], [6.544, 6.318, 16.557], [8.601, 1.004, 17.707], [3.173, 4.325, 19.255], [3.145, 9.56, 19.38], [3.553, 6.035, 14.979], [9.674, 1.628, 15.505], [1.518, 0.336, 19.455], [3.226, 4.619, 16.48], [3.329, 10.334, 15.446], [3.37, 1.5, 18.924], [4.64, 2.826, 16.696], [4.458, 9.699, 13.225], [7.374, 2.595, 13.019], [9.383, 7.068, 14.993], [6.703, 6.743, 19.08], [8.722, 3.089, 14.242], [10.158, 4.318, 15.295], [6.637, 9.475, 19.276], [0.198, 3.108, 17.056], [0.973, 2.294, 18.93], [3.154, 1.198, 16.832]]}, "structure_after_r2SCAN": {"cell_angstrom": [10.5, 10.5, 30.0], "elements": "O O Si O Si Si Si O O O O Si O O O O O O O Si O Si O Si O Si Si O O Si O Si O O O O O Si O O Si O Si Si O O Si O O O O Si Si O O O Si O Si O O O O O O O O Si O Si Si O Hf O O Hf O Hf O O Hf O Hf O O O O O Hf Hf O O Hf O O O O Hf O O Hf O O O O O O O Hf Hf O O O O Hf O Hf O Hf Hf O O Hf Hf Hf O O Hf O O Hf O Hf O O O O Hf O Hf O O O O O Tm Tm Nb O O O O O Nb Tm O O O O O O O Nb O O Tm O Nb", "tags": "011100011011011010010101011011011011110001000101111110110001100010011101221111111222212112211211212112111122122121222221122211212222211122112121111111111111111111111111", "positions_angstrom": [[1.367, 3.552, 9.166], [1.347, 5.58, 11.105], [6.938, 4.791, 9.678], [5.168, 7.286, 13.076], [2.68, 0.043, 7.371], [1.785, 3.06, 7.67], [7.221, 2.867, 6.055], [7.688, 3.541, 10.426], [8.923, 9.731, 11.144], [1.906, 1.447, 7.603], [6.412, 9.031, 11.551], [4.957, 8.575, 12.125], [5.672, 4.278, 8.758], [0.557, 9.106, 14.38], [6.217, 8.047, 16.291], [3.459, 10.0, 8.717], [4.434, 4.791, 12.879], [0.466, 3.497, 6.745], [2.461, 7.602, 8.696], [0.898, 1.639, 12.454], [6.526, 1.433, 5.654], [0.776, 7.6, 18.137], [8.234, 2.994, 7.407], [7.407, 9.988, 10.703], [9.153, 5.465, 6.677], [4.751, 5.965, 13.939], [8.633, 0.415, 16.119], [6.089, 9.77, 6.888], [7.052, 1.011, 10.964], [6.899, 2.515, 11.427], [8.081, 5.749, 8.995], [10.464, 9.336, 10.988], [1.515, 2.85, 11.565], [5.876, 3.805, 6.268], [0.823, 0.035, 11.762], [0.067, 7.837, 11.59], [5.982, 5.454, 10.848], [1.879, 4.114, 10.609], [10.291, 7.312, 7.99], [7.688, 7.738, 7.465], [4.943, 3.433, 7.578], [9.088, 9.374, 16.051], [8.811, 6.591, 7.798], [9.366, 3.856, 6.525], [3.839, 0.305, 6.223], [3.957, 8.451, 10.844], [5.399, 0.698, 6.62], [3.466, 4.381, 10.465], [0.616, 5.963, 13.488], [8.635, 4.83, 13.453], [2.203, 7.006, 18.682], [1.175, 6.8, 12.213], [9.799, 5.58, 14.312], [5.242, 8.067, 8.678], [5.34, 2.903, 11.352], [1.23, 4.794, 17.394], [3.756, 8.474, 9.249], [8.5, 3.417, 5.135], [6.584, 8.789, 8.055], [6.127, 5.641, 14.807], [9.971, 2.169, 12.98], [1.533, 9.385, 7.074], [3.312, 3.668, 7.368], [7.314, 9.8, 9.104], [1.99, 1.188, 13.536], [0.505, 9.265, 9.467], [5.182, 1.82, 7.81], [10.159, 8.318, 15.429], [9.831, 4.021, 19.205], [4.794, 4.426, 11.364], [1.046, 8.33, 8.253], [2.321, 7.819, 12.722], [8.304, 9.615, 23.304], [4.806, 0.55, 24.831], [10.151, 6.608, 18.887], [2.279, 9.719, 13.628], [0.301, 8.927, 18.959], [1.205, 5.117, 19.381], [8.344, 9.325, 21.086], [4.861, 9.38, 21.184], [8.112, 0.232, 19.562], [10.051, 5.483, 23.022], [1.299, 4.364, 23.308], [3.054, 0.227, 23.019], [3.052, 5.474, 23.013], [6.427, 1.476, 19.057], [10.054, 0.232, 23.011], [4.899, 5.509, 17.27], [10.22, 2.509, 20.678], [6.554, 6.95, 24.404], [1.302, 0.549, 24.832], [8.385, 6.852, 20.801], [4.813, 0.1, 19.533], [1.299, 2.991, 24.782], [0.671, 7.754, 16.569], [2.049, 2.554, 16.175], [4.799, 2.992, 24.786], [8.238, 5.386, 19.345], [3.051, 2.948, 22.826], [1.498, 0.244, 17.462], [6.536, 2.862, 20.726], [8.301, 5.802, 24.838], [8.221, 1.709, 20.879], [8.072, 5.594, 17.232], [6.639, 4.0, 19.018], [1.27, 9.331, 21.197], [10.052, 8.205, 22.825], [6.553, 8.204, 22.821], [6.527, 7.973, 20.66], [10.053, 6.953, 24.41], [4.803, 5.801, 24.827], [1.637, 1.396, 21.071], [10.054, 2.956, 22.824], [8.107, 4.237, 21.154], [3.054, 6.947, 24.401], [3.053, 8.2, 22.817], [10.054, 1.699, 24.406], [6.555, 0.231, 23.014], [6.554, 1.697, 24.409], [3.111, 2.769, 20.674], [10.069, 0.522, 19.936], [8.304, 0.549, 24.832], [1.303, 9.614, 23.303], [3.053, 1.697, 24.41], [10.103, 7.947, 20.777], [4.834, 4.085, 21.174], [8.302, 8.244, 24.777], [2.89, 7.978, 20.725], [4.802, 8.242, 24.775], [8.305, 2.991, 24.78], [4.802, 4.359, 23.307], [6.554, 5.478, 23.016], [8.303, 4.366, 23.309], [4.949, 0.299, 17.228], [1.243, 6.708, 20.966], [1.271, 3.967, 21.13], [1.305, 8.243, 24.776], [4.804, 9.613, 23.303], [4.786, 1.574, 20.929], [6.324, 2.034, 17.044], [1.305, 5.802, 24.833], [7.51, 3.089, 15.792], [6.548, 2.952, 22.828], [4.618, 6.961, 20.711], [7.049, 0.506, 15.628], [5.352, 9.671, 15.36], [4.909, 5.347, 19.394], [6.478, 6.244, 16.565], [8.521, 0.936, 17.664], [3.063, 4.253, 19.212], [3.044, 9.497, 19.364], [3.522, 5.985, 14.95], [9.583, 1.541, 15.451], [1.417, 0.263, 19.437], [3.131, 4.534, 16.444], [3.207, 10.226, 15.438], [3.252, 1.427, 18.89], [4.535, 2.724, 16.64], [4.403, 9.668, 13.214], [7.325, 2.569, 12.995], [9.303, 7.009, 14.944], [6.603, 6.691, 19.056], [8.675, 3.033, 14.219], [10.075, 4.261, 15.261], [6.536, 9.423, 19.244], [0.072, 3.023, 17.054], [0.884, 2.242, 18.93], [3.041, 1.114, 16.817]]}, "notes_on_the_results": {"known_limit": "Where our DFT code holds a lanthanide's 4f shell in the core, it uses pslibrary's PAW files with an added f projector. That projector was set by agreement with VASP, so a repeat in VASP isn't wholly independent. "}, "run_times": ["melt and quench of 2 cells with the learned potential PET-MAD, 64 runs (168 atoms): 2,195 to 6,364 s each on 4 vCPUs (AMD EPYC, Intel Xeon).", "r²SCAN relaxation in our DFT code, 128 runs (168 atoms): 156 to 834 s each on 16 vCPUs (AMD EPYC, Intel Xeon).", "HSE06 single point in our DFT code, 4 runs (168 atoms): 662 to 961 s each on 16 vCPUs (AMD EPYC)."]}